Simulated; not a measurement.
{"formula": "BaGeRuO6", "space_group": "P312", "property": "band gap", "method": {"name": "HSE06, without phonons or spin–orbit coupling", "program": "dft", "known_error": "In our one test on a magnet of a 4d or 5d metal HSE06's gap was about 2 eV wider than the measured one, and in 44 magnetic insulators of 3d metals it missed by 0.7 eV on average."}, "notes": ["Whether the gap is direct is judged in the zone of the magnetic cell, which is twice as large as the crystal's primitive cell and folds its bands.", "The remaining notes are on the crystal's structure and ground state.", "r²SCAN can choose the wrong magnetic order, or give one to a crystal that really has none."], "caution": "Some of these results are doubtful; see the notes after them.", "values": {"band_gap_eV": 1.72, "gap_type": "direct", "least_direct_gap_eV": 1.72}, "structure": {"cell": {"a": 5.11, "c": 5.733}, "sites": [["Ba", "1a", 0, 0, 0], ["Ge", "1d", "1/3", "2/3", 0.5], ["Ru", "1f", "2/3", "1/3", 0.5], ["O", "6l", 0.0019, 0.3973, 0.311]], "relaxed_in": "r²SCAN", "starting_structure": "a calculated one from the Alexandria database"}, "ground_state": {"method": "r²SCAN", "program": "dft", "energy_above_hull_meV_per_atom": 55, "band_gap_eV": 0.48, "magnetic_order": "antiferromagnetic"}, "notes_on_the_results": {"notes": ["HSE06 can hold up moments and open a false gap in a compound of a 4d or 5d metal that is really a metal, as many ruthenates and molybdates are.", "The remaining notes are on the crystal's structure and ground state.", "In its magnetic order, a distortion strains the crystal by up to 2.9% and shifts atoms by up to 0.07 Å, which is averaged out in the structure that is given.", "The ground state leaves out spin–orbit coupling, which is strong on Ru, and can change or remove the moments, and with them the order and any gap."]}, "run_times": {"this_property": ["HSE06 single point (18 atoms, 32 k-points, spin-polarised): 44 s on 16 vCPUs (AMD EPYC)."]}}